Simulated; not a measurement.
{"formula": "ZnSb", "space_group": "P-1", "property": "electric field gradients and quadrupole couplings", "method": {"name": "r²SCAN+rVV10", "program": "dft", "known_error": "In our tests on 74 crystals, 83 quadrupole couplings of various elements lay typically 10% from the measured ones, and within 25% four times in five, though small ones can be far off."}, "notes": ["The gradients are for atoms at rest. Vzz is the tensor's principal value of largest size. A coupling is the size of eQVzz/h, for the isotope's tabulated quadrupole moment Q (Stone, IAEA, INDC(NDS)-0833, 2021).", "Spin–orbit coupling is left out, which can move the gradients at and beside Sb. In our tests it moved some heavy elements' by next to nothing, and Bi's in Bi₂Se₃ by over half."], "caution": "Some of these results are doubtful; see the notes after them.", "values": {"sites": {"Zn": {"Vzz_1e21_V_per_m2": 7.23, "asymmetry": 0.16, "isotope": "67Zn", "quadrupole_coupling_size_MHz": 21.3, "highest_NQR_line_MHz": 6.37}, "Sb": {"Vzz_1e21_V_per_m2": 30.0, "asymmetry": 0.32, "Vzz_axis": "towards a neighbouring Sb", "isotope": "121Sb", "quadrupole_coupling_size_MHz": 394, "highest_NQR_line_MHz": 116}}}, "structure": {"cell": {"a": 4.459, "b": 4.479, "c": 6.318, "alpha": 107.92, "beta": 91.11, "gamma": 119.16}, "sites": [["Zn", "2i", 0.2132, 0.0679, 0.1856], ["Sb", "2i", 0.1009, 0.5434, 0.7299]], "relaxed_in": "r²SCAN+rVV10", "starting_structure": "a calculated one from the Alexandria database"}, "ground_state": {"method": "r²SCAN+rVV10", "program": "dft", "energy_above_hull_meV_per_atom": 27, "magnetic_order": "none"}, "notes_on_the_results": {"notes": ["By Löwdin's projections, Sb's p orbital along the axis of Vzz holds 1.06 electrons, and the two across it 1.49 each on average. These counts move charge from anions to cations, so they compare only between sites with like neighbours, and to about 0.03 electron. In our tests such counts followed large changes of a gradient, but not always those of about 10%.", "At Zn, a coarser mesh of k-points may change the gradient by up to a quarter, or by 0.04 × 10²¹ V/m² where it is small.", "The remaining notes are on the crystal's structure and ground state.", "The crystal lies 27 meV per atom above another structure of this formula, a measured one (COD 9008882) in space group Pbca."]}, "run_times": {"this_property": ["r²SCAN+rVV10 single point with electric field gradients, 2 runs (4 atoms): 22 s (3,960 k-points) and 2.1 min (10,140 k-points) on 16 vCPUs.", "r²SCAN+rVV10 single point (4 atoms, 2,160 k-points): 45 s on 16 vCPUs (Intel Xeon).", "Together these used 51 vCPU-minutes."]}}